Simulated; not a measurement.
{"material": "amorphous Si₀.₉Sn₀.₁O₂ on GaN", "family": "amorphous insulators on GaN and silicon carbide", "design": {"channel": "GaN", "host": "Si", "guest": "Sn", "share": 0.1, "nitrogen": 0}, "what": "one periodic stack of amorphous Si₀.₉Sn₀.₁O₂ and GaN(0001), with two interfaces", "formula": "Ga120Sn4H18N120O89Si36", "method": "Quenched from the melt with the learned potential PET-MAD, and partly relaxed in r²SCAN with the channel's inner planes held. The barriers use this stack's line-up, HSE06 edges for the channel, and dielectric-dependent PBE0 edges for the vibrating glass. The channel is two mirrored halves, whose backs are capped with hydrogen and face each other across a gap.", "check_against_measurements": {"summary": "Barriers for holes were compared with 18 photoemission values from three groups, mostly of simple oxides on GaN. A change of insulator within one group's values was 0.63 eV off, against 1.03 eV for predicting no change, but among the metal oxides alone it was hardly better than predicting no change. Barriers for electrons failed the same check (1.6 eV off, no better than no change), and oxynitrides, the interface's own dipole and the other properties are unchecked.", "properties": {"barrier for holes": {"bar": "missed, with an error in a change of 0.63 eV, where 0.5 was allowed and predicting no change gives 1.03", "least_change_taken_as_resolved": "0.65 eV"}}, "failed": {"barrier for electrons": "an error in a change of 1.63 eV, against a bar of 0.50 and 1.60 for predicting no change"}}, "known_limit": "Against 12 measured cases on GaN and SiC, ten of this method's conduction edges were within about 0.8 eV, as often high as low. MgO's was about 3 eV too low, and that of an oxide of Al and Ti 1.5 eV too high. So a change in the barrier for electrons between insulators was no better than predicting none.", "caveats": ["By our own rule, a cell is partly crystallised if its cations' strongest Bragg peak is over half a perfect crystal's. Glassy ones have 0.15 to 0.4 of it, and some lie between.", "The hybrid's gaps of these glasses can miss those of real films by about 2 eV either way. Silica's is 9.9 eV against a measured 8.9 (Afanas'ev and Stesmans, 2000), and MgO's barriers on GaN are 2.3 eV for holes and 0.1 for electrons, against a measured 1.2 and 2.8 (Supardan and colleagues, 2019)."], "against_photoemission": "This very pair wasn't compared. In the check's SiO₂ on GaN, the barrier for holes is within 0.1 eV of the median of 2 series of measurements (whose values span 1.2 eV). This design may miss by another amount.", "quench_ps": 13.8, "partly_crystallised": false, "strongest_bragg_peak_of_the_cations": 0.217, "barriers_ev": {"electrons": null, "holes": null}, "r2scan_gap_at_one_k_point_ev": 0.053, "largest_force_left_ev_angstrom": 0.2, "structure_from_learned_potential": {"lattice_angstrom": [[9.567, 5.524, 0.0], [-9.567, 5.524, 0.0], [0.0, 0.0, 47.707]], "sites_fractional": [["Ga", 0.0012, 0.498, 0.5879], ["Ga", 0.1539, 0.8191, 0.5888], ["Ga", 0.9982, 0.9974, 0.588], ["Ga", 0.1667, 0.3286, 0.5826], ["Ga", 0.3355, 0.6687, 0.59], ["Ga", 0.3439, 0.1558, 0.5865], ["Ga", 0.5, 0.5008, 0.5888], ["Ga", 0.6722, 0.8368, 0.5903], ["Ga", 0.4942, 0.004, 0.5872], ["Ga", 0.6689, 0.3355, 0.5889], ["Ga", 0.8291, 0.6647, 0.5874], ["Ga", 0.8339, 0.1604, 0.5898], ["N", 0.1695, 0.6622, 0.5741], ["N", 0.3191, 0.9831, 0.5725], ["N", 0.1764, 0.1649, 0.5755], ["N", 0.3328, 0.4985, 0.5752], ["N", 0.5036, 0.8396, 0.5762], ["N", 0.5008, 0.3309, 0.5748], ["N", 0.6617, 0.667, 0.5742], ["N", 0.8349, 0.0003, 0.573], ["N", 0.6691, 0.1687, 0.5759], ["N", 0.8334, 0.4966, 0.5741], ["N", 0.9944, 0.8304, 0.5742], ["N", 0.9994, 0.3281, 0.5748], ["Ga", 0.1678, 0.6668, 0.534], ["Ga", 0.331, 0.9969, 0.5328], ["Ga", 0.1675, 0.1647, 0.5335], ["Ga", 0.3349, 0.5018, 0.5337], ["Ga", 0.5015, 0.8344, 0.5349], ["Ga", 0.5007, 0.3337, 0.5339], ["Ga", 0.6665, 0.6679, 0.5341], ["Ga", 0.8329, 0.9997, 0.5337], ["Ga", 0.6677, 0.1674, 0.5345], ["Ga", 0.8331, 0.4994, 0.5338], ["Ga", 0.9994, 0.8328, 0.5339], ["Ga", 0.9981, 0.3324, 0.5336], ["N", 0.0, 0.5, 0.5203], ["N", 0.1667, 0.8333, 0.5203], ["N", 0.0, 0.0, 0.5203], ["N", 0.1667, 0.3333, 0.5203], ["N", 0.3333, 0.6667, 0.5203], ["N", 0.3333, 0.1667, 0.5203], ["N", 0.5, 0.5, 0.5203], ["N", 0.6667, 0.8333, 0.5203], ["N", 0.5, 0.0, 0.5203], ["N", 0.6667, 0.3333, 0.5203], ["N", 0.8333, 0.6667, 0.5203], ["N", 0.8333, 0.1667, 0.5203], ["Ga", 0.0, 0.5, 0.4792], ["Ga", 0.1667, 0.8333, 0.4792], ["Ga", 0.0, 0.0, 0.4792], ["Ga", 0.1667, 0.3333, 0.4792], ["Ga", 0.3333, 0.6667, 0.4792], ["Ga", 0.3333, 0.1667, 0.4792], ["Ga", 0.5, 0.5, 0.4792], ["Ga", 0.6667, 0.8333, 0.4792], ["Ga", 0.5, 0.0, 0.4792], ["Ga", 0.6667, 0.3333, 0.4792], ["Ga", 0.8333, 0.6667, 0.4792], ["Ga", 0.8333, 0.1667, 0.4792], ["N", 0.1667, 0.6667, 0.4658], ["N", 0.3333, 1.0, 0.4658], ["N", 0.1667, 0.1667, 0.4658], ["N", 0.3333, 0.5, 0.4658], ["N", 0.5, 0.8333, 0.4658], ["N", 0.5, 0.3333, 0.4658], ["N", 0.6667, 0.6667, 0.4658], ["N", 0.8333, 1.0, 0.4658], ["N", 0.6667, 0.1667, 0.4658], ["N", 0.8333, 0.5, 0.4658], ["N", 0.0, 0.8333, 0.4658], ["N", 1.0, 0.3333, 0.4658], ["Ga", 0.1667, 0.6667, 0.4248], ["Ga", 0.3333, 1.0, 0.4248], ["Ga", 0.1667, 0.1667, 0.4248], ["Ga", 0.3333, 0.5, 0.4248], ["Ga", 0.5, 0.8333, 0.4248], ["Ga", 0.5, 0.3333, 0.4248], ["Ga", 0.6667, 0.6667, 0.4248], ["Ga", 0.8333, 1.0, 0.4248], ["Ga", 0.6667, 0.1667, 0.4248], ["Ga", 0.8333, 0.5, 0.4248], ["Ga", 0.0, 0.8333, 0.4248], ["Ga", 1.0, 0.3333, 0.4248], ["N", 0.0, 0.5, 0.4114], ["N", 0.1667, 0.8333, 0.4114], ["N", 0.0, 0.0, 0.4114], ["N", 0.1667, 0.3333, 0.4114], ["N", 0.3333, 0.6667, 0.4114], ["N", 0.3333, 0.1667, 0.4114], ["N", 0.5, 0.5, 0.4114], ["N", 0.6667, 0.8333, 0.4114], ["N", 0.5, 0.0, 0.4114], ["N", 0.6667, 0.3333, 0.4114], ["N", 0.8333, 0.6667, 0.4114], ["N", 0.8333, 0.1667, 0.4114], ["Ga", 0.0, 0.5, 0.3704], ["Ga", 0.1667, 0.8333, 0.3704], ["Ga", 0.0, 0.0, 0.3704], ["Ga", 0.1667, 0.3333, 0.3704], ["Ga", 0.3333, 0.6667, 0.3704], ["Ga", 0.3333, 0.1667, 0.3704], ["Ga", 0.5, 0.5, 0.3704], ["Ga", 0.6667, 0.8333, 0.3704], ["Ga", 0.5, 0.0, 0.3704], ["Ga", 0.6667, 0.3333, 0.3704], ["Ga", 0.8333, 0.6667, 0.3704], ["Ga", 0.8333, 0.1667, 0.3704], ["N", 0.1667, 0.6667, 0.3569], ["N", 0.3333, 1.0, 0.3569], ["N", 0.1667, 0.1667, 0.3569], ["N", 0.3333, 0.5, 0.3569], ["N", 0.5, 0.8333, 0.3569], ["N", 0.5, 0.3333, 0.3569], ["N", 0.6667, 0.6667, 0.3569], ["N", 0.8333, 1.0, 0.3569], ["N", 0.6667, 0.1667, 0.3569], ["N", 0.8333, 0.5, 0.3569], ["N", 0.0, 0.8333, 0.3569], ["N", 1.0, 0.3333, 0.3569], ["H", 0.3333, 1.0, 0.3356], ["H", 0.1667, 0.1667, 0.3356], ["H", 0.3333, 0.5, 0.3356], ["H", 0.5, 0.8333, 0.3356], ["H", 0.6667, 0.6667, 0.3356], ["H", 0.6667, 0.1667, 0.3356], ["H", 0.8333, 0.5, 0.3356], ["H", 0.0, 0.8333, 0.3356], ["H", 1.0, 0.3333, 0.3356], ["Ga", 0.0179, 0.5109, 0.9968], ["Ga", 0.1626, 0.832, 0.9994], ["Ga", 0.9975, 0.006, 0.0011], ["Ga", 0.1743, 0.3392, 0.998], ["Ga", 0.3381, 0.6801, 0.0024], ["Ga", 0.3186, 0.154, 0.9974], ["Ga", 0.5025, 0.5092, 0.9957], ["Ga", 0.6692, 0.8412, 0.0009], ["Ga", 0.4993, 0.9995, 0.9983], ["Ga", 0.6679, 0.3331, 0.0048], ["Ga", 0.8422, 0.6735, 0.9964], ["Ga", 0.8389, 0.1724, 0.0001], ["N", 0.168, 0.6713, 0.0157], ["N", 0.3349, 0.9978, 0.0135], ["N", 0.1676, 0.1706, 0.0143], ["N", 0.3397, 0.5088, 0.0122], ["N", 0.5051, 0.8413, 0.0154], ["N", 0.4959, 0.3328, 0.0088], ["N", 0.6683, 0.6689, 0.0121], ["N", 0.8347, 0.0058, 0.0151], ["N", 0.6679, 0.1689, 0.0145], ["N", 0.8387, 0.5016, 0.0108], ["N", 0.9986, 0.8387, 0.0138], ["N", 0.0067, 0.3374, 0.0126], ["Ga", 0.1664, 0.6672, 0.0549], ["Ga", 0.3336, 0.9987, 0.0537], ["Ga", 0.1666, 0.1672, 0.0541], ["Ga", 0.3342, 0.501, 0.0533], ["Ga", 0.5009, 0.8349, 0.0549], ["Ga", 0.4973, 0.3331, 0.0533], ["Ga", 0.6669, 0.667, 0.053], ["Ga", 0.8337, 0.0007, 0.0547], ["Ga", 0.6666, 0.165, 0.0547], ["Ga", 0.8367, 0.5025, 0.0534], ["Ga", 1.0, 0.834, 0.0539], ["Ga", 0.0014, 0.3341, 0.0533], ["N", 0.0, 0.5, 0.0679], ["N", 0.1667, 0.8333, 0.0679], ["N", 0.0, 0.0, 0.0679], ["N", 0.1667, 0.3333, 0.0679], ["N", 0.3333, 0.6667, 0.0679], ["N", 0.3333, 0.1667, 0.0679], ["N", 0.5, 0.5, 0.0679], ["N", 0.6667, 0.8333, 0.0679], ["N", 0.5, 0.0, 0.0679], ["N", 0.6667, 0.3333, 0.0679], ["N", 0.8333, 0.6667, 0.0679], ["N", 0.8333, 0.1667, 0.0679], ["Ga", 0.0, 0.5, 0.1089], ["Ga", 0.1667, 0.8333, 0.1089], ["Ga", 0.0, 0.0, 0.1089], ["Ga", 0.1667, 0.3333, 0.1089], ["Ga", 0.3333, 0.6667, 0.1089], ["Ga", 0.3333, 0.1667, 0.1089], ["Ga", 0.5, 0.5, 0.1089], ["Ga", 0.6667, 0.8333, 0.1089], ["Ga", 0.5, 0.0, 0.1089], ["Ga", 0.6667, 0.3333, 0.1089], ["Ga", 0.8333, 0.6667, 0.1089], ["Ga", 0.8333, 0.1667, 0.1089], ["N", 0.1667, 0.6667, 0.1223], ["N", 0.3333, 1.0, 0.1223], ["N", 0.1667, 0.1667, 0.1223], ["N", 0.3333, 0.5, 0.1223], ["N", 0.5, 0.8333, 0.1223], ["N", 0.5, 0.3333, 0.1223], ["N", 0.6667, 0.6667, 0.1223], ["N", 0.8333, 1.0, 0.1223], ["N", 0.6667, 0.1667, 0.1223], ["N", 0.8333, 0.5, 0.1223], ["N", 0.0, 0.8333, 0.1223], ["N", 1.0, 0.3333, 0.1223], ["Ga", 0.1667, 0.6667, 0.1633], ["Ga", 0.3333, 1.0, 0.1633], ["Ga", 0.1667, 0.1667, 0.1633], ["Ga", 0.3333, 0.5, 0.1633], ["Ga", 0.5, 0.8333, 0.1633], ["Ga", 0.5, 0.3333, 0.1633], ["Ga", 0.6667, 0.6667, 0.1633], ["Ga", 0.8333, 1.0, 0.1633], ["Ga", 0.6667, 0.1667, 0.1633], ["Ga", 0.8333, 0.5, 0.1633], ["Ga", 0.0, 0.8333, 0.1633], ["Ga", 1.0, 0.3333, 0.1633], ["N", 0.0, 0.5, 0.1767], ["N", 0.1667, 0.8333, 0.1767], ["N", 0.0, 0.0, 0.1767], ["N", 0.1667, 0.3333, 0.1767], ["N", 0.3333, 0.6667, 0.1767], ["N", 0.3333, 0.1667, 0.1767], ["N", 0.5, 0.5, 0.1767], ["N", 0.6667, 0.8333, 0.1767], ["N", 0.5, 0.0, 0.1767], ["N", 0.6667, 0.3333, 0.1767], ["N", 0.8333, 0.6667, 0.1767], ["N", 0.8333, 0.1667, 0.1767], ["Ga", 0.0, 0.5, 0.2178], ["Ga", 0.1667, 0.8333, 0.2178], ["Ga", 0.0, 0.0, 0.2178], ["Ga", 0.1667, 0.3333, 0.2178], ["Ga", 0.3333, 0.6667, 0.2178], ["Ga", 0.3333, 0.1667, 0.2178], ["Ga", 0.5, 0.5, 0.2178], ["Ga", 0.6667, 0.8333, 0.2178], ["Ga", 0.5, 0.0, 0.2178], ["Ga", 0.6667, 0.3333, 0.2178], ["Ga", 0.8333, 0.6667, 0.2178], ["Ga", 0.8333, 0.1667, 0.2178], ["N", 0.1667, 0.6667, 0.2312], ["N", 0.3333, 1.0, 0.2312], ["N", 0.1667, 0.1667, 0.2312], ["N", 0.3333, 0.5, 0.2312], ["N", 0.5, 0.8333, 0.2312], ["N", 0.5, 0.3333, 0.2312], ["N", 0.6667, 0.6667, 0.2312], ["N", 0.8333, 1.0, 0.2312], ["N", 0.6667, 0.1667, 0.2312], ["N", 0.8333, 0.5, 0.2312], ["N", 0.0, 0.8333, 0.2312], ["N", 1.0, 0.3333, 0.2312], ["H", 0.3333, 1.0, 0.2526], ["H", 0.1667, 0.1667, 0.2526], ["H", 0.3333, 0.5, 0.2526], ["H", 0.5, 0.8333, 0.2526], ["H", 0.6667, 0.6667, 0.2526], ["H", 0.6667, 0.1667, 0.2526], ["H", 0.8333, 0.5, 0.2526], ["H", 0.0, 0.8333, 0.2526], ["H", 1.0, 0.3333, 0.2526], ["Si", 0.959, 0.7084, 0.7884], ["O", 0.2775, 0.618, 0.8225], ["O", 0.0983, 0.7714, 0.6245], ["Si", 0.8438, 0.4615, 0.9008], ["O", 0.1982, 0.6457, 0.7591], ["O", 0.0079, 0.0374, 0.6244], ["O", 0.2633, 0.0611, 0.7074], ["O", 0.5879, 0.1203, 0.6639], ["O", 0.1561, 0.9294, 0.8701], ["Sn", 0.2154, 0.3866, 0.6995], ["O", 0.6628, 0.8837, 0.9648], ["O", 0.0435, 0.2649, 0.7286], ["Si", 0.4443, 0.6, 0.748], ["Si", 0.2234, 0.6602, 0.8504], ["Si", 0.9483, 0.946, 0.7582], ["Si", 0.894, 0.0046, 0.8152], ["O", 0.2961, 0.5716, 0.925], ["O", 0.0096, 0.4971, 0.625], ["O", 0.0727, 0.6374, 0.8433], ["Si", 0.0741, 0.4033, 0.8861], ["Si", 0.2619, 0.0478, 0.742], ["O", 0.8176, 0.1666, 0.9625], ["Si", 0.5152, 0.1842, 0.6452], ["O", 0.6944, 0.1983, 0.8555], ["O", 0.1564, 0.1643, 0.8665], ["O", 0.7921, 0.8496, 0.8279], ["O", 0.4675, 0.7378, 0.7314], ["O", 0.8466, 0.1183, 0.8245], ["O", 0.386, 0.6795, 0.6258], ["O", 0.9701, 0.4295, 0.9045], ["O", 0.391, 0.3392, 0.7048], ["O", 0.8979, 0.0199, 0.7813], ["O", 0.6357, 0.34, 0.6304], ["Si", 0.1162, 0.0125, 0.946], ["O", 0.5398, 0.7805, 0.8272], ["O", 0.8337, 0.1361, 0.6271], ["O", 0.9381, 0.5852, 0.7678], ["O", 0.6479, 0.5341, 0.9091], ["O", 0.3233, 0.8265, 0.8578], ["Si", 0.8306, 0.8911, 0.6967], ["O", 0.3913, 0.8405, 0.7907], ["O", 0.1784, 0.1297, 0.9207], ["O", 0.8765, 0.0081, 0.6722], ["O", 0.5425, 0.041, 0.9612], ["O", 0.378, 0.1912, 0.7558], ["O", 0.8205, 0.5521, 0.7173], ["O", 0.6828, 0.3877, 0.7593], ["Si", 0.2485, 0.7966, 0.7723], ["O", 0.8818, 0.9461, 0.7282], ["Si", 0.1603, 0.0457, 0.8471], ["Si", 0.5527, 0.4823, 0.8808], ["O", 0.5803, 0.2458, 0.7091], ["Si", 0.0295, 0.7153, 0.9371], ["O", 0.0505, 0.8653, 0.9289], ["O", 0.5169, 0.5444, 0.9536], ["O", 0.557, 0.3506, 0.8656], ["O", 0.1274, 0.7985, 0.7926], ["O", 0.8808, 0.7813, 0.6885], ["Si", 0.537, 0.8373, 0.7046], ["O", 0.3417, 0.5336, 0.6732], ["O", 0.9231, 0.0272, 0.8975], ["O", 0.8923, 0.5906, 0.9219], ["Sn", 0.3269, 0.4167, 0.931], ["Si", 0.946, 0.3143, 0.7121], ["O", 0.5095, 0.4849, 0.6264], ["O", 0.2031, 0.5435, 0.8733], ["Si", 0.3017, 0.1931, 0.6871], ["O", 0.5732, 0.9942, 0.7127], ["O", 0.945, 0.6051, 0.6678], ["O", 0.602, 0.6125, 0.8582], ["Si", 0.4167, 0.7208, 0.8045], ["Sn", 0.5231, 0.3537, 0.7359], ["Si", 0.6766, 0.0265, 0.9521], ["Si", 0.6509, 0.5015, 0.6394], ["O", 0.779, 0.6554, 0.9603], ["O", 0.6778, 0.5254, 0.6724], ["O", 0.7195, 0.7819, 0.9201], ["O", 0.68, 0.8747, 0.8735], ["O", 0.1038, 0.4956, 0.9643], ["O", 0.2593, 0.3152, 0.9658], ["O", 0.9132, 0.3917, 0.7382], ["Si", 0.5981, 0.2341, 0.8765], ["O", 0.2434, 0.0347, 0.9661], ["O", 0.1732, 0.2132, 0.6778], ["O", 0.2872, 0.4738, 0.739], ["O", 0.877, 0.3883, 0.8237], ["O", 0.5536, 0.5476, 0.7418], ["O", 0.8959, 0.7926, 0.7721], ["Si", 0.3428, 0.6655, 0.6589], ["O", 0.7995, 0.2102, 0.6977], ["O", 0.056, 0.4188, 0.6893], ["O", 0.994, 0.0172, 0.963], ["O", 0.4502, 0.805, 0.6759], ["Si", 0.2232, 0.6287, 0.9463], ["O", 0.1135, 0.0205, 0.7539], ["Si", 0.7548, 0.9235, 0.9039], ["O", 0.6923, 0.0121, 0.9182], ["Si", 0.8451, 0.2462, 0.8411], ["O", 0.4469, 0.0971, 0.6161], ["O", 0.4542, 0.0832, 0.8801], ["O", 0.336, 0.7433, 0.9672], ["Si", 0.8612, 0.0114, 0.6386], ["O", 0.0482, 0.0244, 0.8231], ["O", 0.7328, 0.8633, 0.6261], ["Si", 0.0613, 0.6357, 0.6444], ["Si", 0.6321, 0.1443, 0.6977], ["O", 0.2001, 0.6696, 0.6607], ["O", 0.8379, 0.5114, 0.8686], ["O", 0.4408, 0.628, 0.7814], ["Si", 0.8326, 0.4778, 0.7455], ["O", 0.6975, 0.312, 0.9039], ["O", 0.0317, 0.7025, 0.9713], ["O", 0.2829, 0.9158, 0.7487], ["O", 0.7882, 0.6106, 0.623], ["Si", 0.834, 0.6187, 0.6868], ["Si", 0.3193, 0.971, 0.8618], ["Si", 0.0849, 0.147, 0.8968], ["O", 0.3954, 0.4207, 0.8928], ["Si", 0.9091, 0.5379, 0.8379], ["O", 0.6642, 0.8118, 0.6968], ["Si", 0.6721, 0.6366, 0.9364], ["Si", 0.652, 0.7723, 0.8475], ["O", 0.39, 0.195, 0.6594], ["Sn", 0.1145, 0.4342, 0.7679], ["O", 0.872, 0.6296, 0.8167], ["O", 0.9795, 0.297, 0.8615], ["O", 0.1204, 0.308, 0.9047], ["O", 0.3097, 0.0655, 0.8348], ["O", 0.1618, 0.704, 0.9259]]}, "structure_after_r2scan": {"lattice_angstrom": [[9.567, 5.524, 0.0], [-9.567, 5.524, 0.0], [0.0, 0.0, 47.707]], "sites_fractional": [["Ga", 0.0, 0.5, 0.5881], ["Ga", 0.1584, 0.8225, 0.5904], ["Ga", 0.9954, 0.9947, 0.5881], ["Ga", 0.1656, 0.3324, 0.5823], ["Ga", 0.3352, 0.6684, 0.5884], ["Ga", 0.3341, 0.1632, 0.582], ["Ga", 0.5004, 0.5004, 0.5895], ["Ga", 0.6713, 0.8373, 0.5904], ["Ga", 0.5008, 0.0016, 0.5887], ["Ga", 0.6685, 0.3311, 0.5879], ["Ga", 0.8279, 0.6615, 0.5878], ["Ga", 0.8352, 0.1621, 0.589], ["N", 0.1686, 0.6646, 0.5743], ["N", 0.3263, 0.9921, 0.5752], ["N", 0.1672, 0.165, 0.5746], ["N", 0.3346, 0.4982, 0.575], ["N", 0.5031, 0.8367, 0.5757], ["N", 0.501, 0.3314, 0.5746], ["N", 0.6625, 0.6669, 0.575], ["N", 0.8342, 0.9993, 0.5731], ["N", 0.6698, 0.1673, 0.5751], ["N", 0.8316, 0.4956, 0.574], ["N", 0.9968, 0.8286, 0.5753], ["N", 0.9993, 0.332, 0.5747], ["Ga", 0.1671, 0.6667, 0.534], ["Ga", 0.332, 0.9962, 0.5336], ["Ga", 0.1651, 0.165, 0.5326], ["Ga", 0.3353, 0.5017, 0.5334], ["Ga", 0.5019, 0.8343, 0.5346], ["Ga", 0.5021, 0.335, 0.5332], ["Ga", 0.6667, 0.6682, 0.5343], ["Ga", 0.8325, 0.9994, 0.5336], ["Ga", 0.6676, 0.1669, 0.5341], ["Ga", 0.8333, 0.4998, 0.5336], ["Ga", 0.9995, 0.8322, 0.5343], ["Ga", 0.9977, 0.3331, 0.5334], ["N", 0.0, 0.5, 0.5203], ["N", 0.1667, 0.8333, 0.5203], ["N", 0.0, 0.0, 0.5203], ["N", 0.1667, 0.3333, 0.5203], ["N", 0.3333, 0.6667, 0.5203], ["N", 0.3333, 0.1667, 0.5203], ["N", 0.5, 0.5, 0.5203], ["N", 0.6667, 0.8333, 0.5203], ["N", 0.5, 0.0, 0.5203], ["N", 0.6667, 0.3333, 0.5203], ["N", 0.8333, 0.6667, 0.5203], ["N", 0.8333, 0.1667, 0.5203], ["Ga", 0.0, 0.5, 0.4792], ["Ga", 0.1667, 0.8333, 0.4792], ["Ga", 0.0, 0.0, 0.4792], ["Ga", 0.1667, 0.3333, 0.4792], ["Ga", 0.3333, 0.6667, 0.4792], ["Ga", 0.3333, 0.1667, 0.4792], ["Ga", 0.5, 0.5, 0.4792], ["Ga", 0.6667, 0.8333, 0.4792], ["Ga", 0.5, 0.0, 0.4792], ["Ga", 0.6667, 0.3333, 0.4792], ["Ga", 0.8333, 0.6667, 0.4792], ["Ga", 0.8333, 0.1667, 0.4792], ["N", 0.1667, 0.6667, 0.4658], ["N", 0.3333, 1.0, 0.4658], ["N", 0.1667, 0.1667, 0.4658], ["N", 0.3333, 0.5, 0.4658], ["N", 0.5, 0.8333, 0.4658], ["N", 0.5, 0.3333, 0.4658], ["N", 0.6667, 0.6667, 0.4658], ["N", 0.8333, 1.0, 0.4658], ["N", 0.6667, 0.1667, 0.4658], ["N", 0.8333, 0.5, 0.4658], ["N", 0.0, 0.8333, 0.4658], ["N", 1.0, 0.3333, 0.4658], ["Ga", 0.1667, 0.6667, 0.4248], ["Ga", 0.3333, 1.0, 0.4248], ["Ga", 0.1667, 0.1667, 0.4248], ["Ga", 0.3333, 0.5, 0.4248], ["Ga", 0.5, 0.8333, 0.4248], ["Ga", 0.5, 0.3333, 0.4248], ["Ga", 0.6667, 0.6667, 0.4248], ["Ga", 0.8333, 1.0, 0.4248], ["Ga", 0.6667, 0.1667, 0.4248], ["Ga", 0.8333, 0.5, 0.4248], ["Ga", 0.0, 0.8333, 0.4248], ["Ga", 1.0, 0.3333, 0.4248], ["N", 0.0, 0.5, 0.4114], ["N", 0.1667, 0.8333, 0.4114], ["N", 0.0, 0.0, 0.4114], ["N", 0.1667, 0.3333, 0.4114], ["N", 0.3333, 0.6667, 0.4114], ["N", 0.3333, 0.1667, 0.4114], ["N", 0.5, 0.5, 0.4114], ["N", 0.6667, 0.8333, 0.4114], ["N", 0.5, 0.0, 0.4114], ["N", 0.6667, 0.3333, 0.4114], ["N", 0.8333, 0.6667, 0.4114], ["N", 0.8333, 0.1667, 0.4114], ["Ga", 0.0, 0.5, 0.3704], ["Ga", 0.1667, 0.8333, 0.3704], ["Ga", 0.0, 0.0, 0.3704], ["Ga", 0.1667, 0.3333, 0.3704], ["Ga", 0.3333, 0.6667, 0.3704], ["Ga", 0.3333, 0.1667, 0.3704], ["Ga", 0.5, 0.5, 0.3704], ["Ga", 0.6667, 0.8333, 0.3704], ["Ga", 0.5, 0.0, 0.3704], ["Ga", 0.6667, 0.3333, 0.3704], ["Ga", 0.8333, 0.6667, 0.3704], ["Ga", 0.8333, 0.1667, 0.3704], ["N", 0.1667, 0.6667, 0.3569], ["N", 0.3333, 1.0, 0.3569], ["N", 0.1667, 0.1667, 0.3569], ["N", 0.3333, 0.5, 0.3569], ["N", 0.5, 0.8333, 0.3569], ["N", 0.5, 0.3333, 0.3569], ["N", 0.6667, 0.6667, 0.3569], ["N", 0.8333, 1.0, 0.3569], ["N", 0.6667, 0.1667, 0.3569], ["N", 0.8333, 0.5, 0.3569], ["N", 0.0, 0.8333, 0.3569], ["N", 1.0, 0.3333, 0.3569], ["H", 0.3333, 1.0, 0.3356], ["H", 0.1667, 0.1667, 0.3356], ["H", 0.3333, 0.5, 0.3356], ["H", 0.5, 0.8333, 0.3356], ["H", 0.6667, 0.6667, 0.3356], ["H", 0.6667, 0.1667, 0.3356], ["H", 0.8333, 0.5, 0.3356], ["H", 0.0, 0.8333, 0.3356], ["H", 1.0, 0.3333, 0.3356], ["Ga", 0.0173, 0.5114, 0.9971], ["Ga", 0.1613, 0.8344, 0.9987], ["Ga", 0.9948, 0.0039, 0.0012], ["Ga", 0.1724, 0.3377, 0.9981], ["Ga", 0.337, 0.6792, 0.0021], ["Ga", 0.3149, 0.1515, 0.9975], ["Ga", 0.5009, 0.5076, 0.9966], ["Ga", 0.668, 0.839, 0.0015], ["Ga", 0.5001, 0.0005, 0.9993], ["Ga", 0.6666, 0.3338, 0.0053], ["Ga", 0.8393, 0.6707, 0.997], ["Ga", 0.8368, 0.1714, 0.0004], ["N", 0.1684, 0.6731, 0.0154], ["N", 0.335, 0.9983, 0.0136], ["N", 0.1645, 0.168, 0.0142], ["N", 0.3374, 0.5072, 0.0121], ["N", 0.5035, 0.8401, 0.0154], ["N", 0.4936, 0.3314, 0.0089], ["N", 0.6665, 0.6674, 0.0125], ["N", 0.8327, 0.0047, 0.0151], ["N", 0.6674, 0.1693, 0.0144], ["N", 0.8376, 0.501, 0.0113], ["N", 0.9966, 0.8371, 0.0137], ["N", 0.0047, 0.3361, 0.0126], ["Ga", 0.1665, 0.6676, 0.0548], ["Ga", 0.3334, 0.9987, 0.0539], ["Ga", 0.166, 0.1668, 0.0543], ["Ga", 0.3336, 0.5008, 0.0535], ["Ga", 0.5004, 0.8344, 0.0551], ["Ga", 0.4967, 0.3327, 0.0536], ["Ga", 0.6667, 0.6667, 0.0534], ["Ga", 0.8336, 0.0006, 0.055], ["Ga", 0.6666, 0.1651, 0.0549], ["Ga", 0.8366, 0.5024, 0.0537], ["Ga", 0.9997, 0.8337, 0.054], ["Ga", 0.0011, 0.3338, 0.0535], ["N", 0.0, 0.5, 0.0679], ["N", 0.1667, 0.8333, 0.0679], ["N", 0.0, 0.0, 0.0679], ["N", 0.1667, 0.3333, 0.0679], ["N", 0.3333, 0.6667, 0.0679], ["N", 0.3333, 0.1667, 0.0679], ["N", 0.5, 0.5, 0.0679], ["N", 0.6667, 0.8333, 0.0679], ["N", 0.5, 0.0, 0.0679], ["N", 0.6667, 0.3333, 0.0679], ["N", 0.8333, 0.6667, 0.0679], ["N", 0.8333, 0.1667, 0.0679], ["Ga", 0.0, 0.5, 0.1089], ["Ga", 0.1667, 0.8333, 0.1089], ["Ga", 0.0, 0.0, 0.1089], ["Ga", 0.1667, 0.3333, 0.1089], ["Ga", 0.3333, 0.6667, 0.1089], ["Ga", 0.3333, 0.1667, 0.1089], ["Ga", 0.5, 0.5, 0.1089], ["Ga", 0.6667, 0.8333, 0.1089], ["Ga", 0.5, 0.0, 0.1089], ["Ga", 0.6667, 0.3333, 0.1089], ["Ga", 0.8333, 0.6667, 0.1089], ["Ga", 0.8333, 0.1667, 0.1089], ["N", 0.1667, 0.6667, 0.1223], ["N", 0.3333, 1.0, 0.1223], ["N", 0.1667, 0.1667, 0.1223], ["N", 0.3333, 0.5, 0.1223], ["N", 0.5, 0.8333, 0.1223], ["N", 0.5, 0.3333, 0.1223], ["N", 0.6667, 0.6667, 0.1223], ["N", 0.8333, 1.0, 0.1223], ["N", 0.6667, 0.1667, 0.1223], ["N", 0.8333, 0.5, 0.1223], ["N", 0.0, 0.8333, 0.1223], ["N", 1.0, 0.3333, 0.1223], ["Ga", 0.1667, 0.6667, 0.1633], ["Ga", 0.3333, 1.0, 0.1633], ["Ga", 0.1667, 0.1667, 0.1633], ["Ga", 0.3333, 0.5, 0.1633], ["Ga", 0.5, 0.8333, 0.1633], ["Ga", 0.5, 0.3333, 0.1633], ["Ga", 0.6667, 0.6667, 0.1633], ["Ga", 0.8333, 1.0, 0.1633], ["Ga", 0.6667, 0.1667, 0.1633], ["Ga", 0.8333, 0.5, 0.1633], ["Ga", 0.0, 0.8333, 0.1633], ["Ga", 1.0, 0.3333, 0.1633], ["N", 0.0, 0.5, 0.1767], ["N", 0.1667, 0.8333, 0.1767], ["N", 0.0, 0.0, 0.1767], ["N", 0.1667, 0.3333, 0.1767], ["N", 0.3333, 0.6667, 0.1767], ["N", 0.3333, 0.1667, 0.1767], ["N", 0.5, 0.5, 0.1767], ["N", 0.6667, 0.8333, 0.1767], ["N", 0.5, 0.0, 0.1767], ["N", 0.6667, 0.3333, 0.1767], ["N", 0.8333, 0.6667, 0.1767], ["N", 0.8333, 0.1667, 0.1767], ["Ga", 0.0, 0.5, 0.2178], ["Ga", 0.1667, 0.8333, 0.2178], ["Ga", 0.0, 0.0, 0.2178], ["Ga", 0.1667, 0.3333, 0.2178], ["Ga", 0.3333, 0.6667, 0.2178], ["Ga", 0.3333, 0.1667, 0.2178], ["Ga", 0.5, 0.5, 0.2178], ["Ga", 0.6667, 0.8333, 0.2178], ["Ga", 0.5, 0.0, 0.2178], ["Ga", 0.6667, 0.3333, 0.2178], ["Ga", 0.8333, 0.6667, 0.2178], ["Ga", 0.8333, 0.1667, 0.2178], ["N", 0.1667, 0.6667, 0.2312], ["N", 0.3333, 1.0, 0.2312], ["N", 0.1667, 0.1667, 0.2312], ["N", 0.3333, 0.5, 0.2312], ["N", 0.5, 0.8333, 0.2312], ["N", 0.5, 0.3333, 0.2312], ["N", 0.6667, 0.6667, 0.2312], ["N", 0.8333, 1.0, 0.2312], ["N", 0.6667, 0.1667, 0.2312], ["N", 0.8333, 0.5, 0.2312], ["N", 0.0, 0.8333, 0.2312], ["N", 1.0, 0.3333, 0.2312], ["H", 0.3333, 1.0, 0.2526], ["H", 0.1667, 0.1667, 0.2526], ["H", 0.3333, 0.5, 0.2526], ["H", 0.5, 0.8333, 0.2526], ["H", 0.6667, 0.6667, 0.2526], ["H", 0.6667, 0.1667, 0.2526], ["H", 0.8333, 0.5, 0.2526], ["H", 0.0, 0.8333, 0.2526], ["H", 1.0, 0.3333, 0.2526], ["Si", 0.9681, 0.6986, 0.7885], ["O", 0.2531, 0.6049, 0.8194], ["O", 0.1266, 0.7809, 0.6274], ["Si", 0.8406, 0.4489, 0.9002], ["O", 0.2183, 0.6925, 0.7532], ["O", 0.997, 0.0175, 0.6252], ["O", 0.2755, 0.064, 0.7119], ["O", 0.648, 0.1577, 0.6701], ["O", 0.1542, 0.9166, 0.8703], ["Sn", 0.23, 0.3665, 0.6953], ["O", 0.6611, 0.8746, 0.9649], ["O", 0.9924, 0.2853, 0.7548], ["Si", 0.4267, 0.5905, 0.7456], ["Si", 0.2144, 0.6475, 0.8498], ["Si", 0.9525, 0.935, 0.7579], ["Si", 0.8851, 0.9856, 0.8152], ["O", 0.2854, 0.5576, 0.9239], ["O", 0.998, 0.5011, 0.6255], ["O", 0.0632, 0.6279, 0.8457], ["Si", 0.0731, 0.3909, 0.8847], ["Si", 0.2726, 0.0711, 0.7462], ["O", 0.813, 0.1565, 0.9626], ["Si", 0.5473, 0.1686, 0.6473], ["O", 0.6934, 0.1882, 0.8546], ["O", 0.1511, 0.1498, 0.8662], ["O", 0.7799, 0.8317, 0.8279], ["O", 0.4497, 0.7267, 0.7294], ["O", 0.8429, 0.1036, 0.8237], ["O", 0.3664, 0.6645, 0.6249], ["O", 0.9716, 0.4235, 0.9024], ["O", 0.4021, 0.3356, 0.7029], ["O", 0.8828, 0.9883, 0.781], ["O", 0.6369, 0.3259, 0.6297], ["Si", 0.1055, 0.9983, 0.9459], ["O", 0.5198, 0.7378, 0.8278], ["O", 0.8506, 0.1493, 0.6264], ["O", 0.9568, 0.5729, 0.7678], ["O", 0.6418, 0.519, 0.9104], ["O", 0.3198, 0.8131, 0.8564], ["Si", 0.83, 0.9027, 0.6958], ["O", 0.4003, 0.8375, 0.7929], ["O", 0.1703, 0.1151, 0.9207], ["O", 0.8754, 0.0223, 0.6723], ["O", 0.5397, 0.0302, 0.9616], ["O", 0.3748, 0.2252, 0.7583], ["O", 0.8288, 0.5977, 0.7184], ["O", 0.7015, 0.4117, 0.7574], ["Si", 0.2691, 0.8238, 0.775], ["O", 0.9056, 0.9455, 0.7263], ["Si", 0.1543, 0.0304, 0.8472], ["Si", 0.5478, 0.4659, 0.8819], ["O", 0.5786, 0.243, 0.7137], ["Si", 0.0223, 0.7028, 0.9372], ["O", 0.0385, 0.851, 0.9289], ["O", 0.5131, 0.5404, 0.954], ["O", 0.5507, 0.3341, 0.8666], ["O", 0.1342, 0.7916, 0.7947], ["O", 0.8519, 0.7818, 0.6822], ["Si", 0.5211, 0.8355, 0.704], ["O", 0.3401, 0.5204, 0.6709], ["O", 0.9159, 0.0154, 0.8966], ["O", 0.8861, 0.5728, 0.9225], ["Sn", 0.3254, 0.4105, 0.9316], ["Si", 0.9292, 0.2864, 0.7235], ["O", 0.509, 0.4722, 0.627], ["O", 0.2038, 0.5294, 0.8711], ["Si", 0.3216, 0.1789, 0.687], ["O", 0.5222, 0.9776, 0.7123], ["O", 0.955, 0.6219, 0.6698], ["O", 0.602, 0.5964, 0.8594], ["Si", 0.4043, 0.7015, 0.8047], ["Sn", 0.5305, 0.3637, 0.7364], ["Si", 0.6734, 0.0161, 0.9519], ["Si", 0.6508, 0.4858, 0.6391], ["O", 0.7755, 0.648, 0.9606], ["O", 0.6796, 0.5077, 0.6725], ["O", 0.7154, 0.7712, 0.9197], ["O", 0.6682, 0.8581, 0.8731], ["O", 0.1011, 0.4901, 0.9646], ["O", 0.2552, 0.3063, 0.9661], ["O", 0.934, 0.4387, 0.7261], ["Si", 0.596, 0.2198, 0.8762], ["O", 0.2283, 0.0173, 0.9673], ["O", 0.1925, 0.1925, 0.675], ["O", 0.2669, 0.4663, 0.7353], ["O", 0.8779, 0.3791, 0.8232], ["O", 0.5422, 0.5469, 0.7409], ["O", 0.9103, 0.7778, 0.769], ["Si", 0.3348, 0.6524, 0.6577], ["O", 0.7739, 0.1658, 0.7181], ["O", 0.0327, 0.3047, 0.6987], ["O", 0.9856, 0.0072, 0.963], ["O", 0.4475, 0.7911, 0.674], ["Si", 0.219, 0.6195, 0.9457], ["O", 0.1195, 0.0274, 0.7578], ["Si", 0.7479, 0.9111, 0.9031], ["O", 0.687, 0.0001, 0.918], ["Si", 0.8432, 0.2336, 0.8401], ["O", 0.4923, 0.0489, 0.6245], ["O", 0.4524, 0.0676, 0.8793], ["O", 0.3375, 0.7322, 0.966], ["Si", 0.8585, 0.0143, 0.6383], ["O", 0.0373, 0.0025, 0.8236], ["O", 0.7182, 0.8718, 0.6273], ["Si", 0.0644, 0.6377, 0.6456], ["Si", 0.6285, 0.1378, 0.7041], ["O", 0.1845, 0.6352, 0.6645], ["O", 0.8266, 0.4971, 0.868], ["O", 0.4069, 0.6072, 0.7789], ["Si", 0.8459, 0.5026, 0.7416], ["O", 0.6966, 0.2966, 0.9036], ["O", 0.0288, 0.6952, 0.9714], ["O", 0.3192, 0.9632, 0.7575], ["O", 0.7872, 0.6049, 0.6238], ["Si", 0.8314, 0.6289, 0.685], ["Si", 0.3161, 0.9581, 0.8611], ["Si", 0.0793, 0.1343, 0.8965], ["O", 0.3905, 0.406, 0.8935], ["Si", 0.903, 0.525, 0.838], ["O", 0.6693, 0.8455, 0.7019], ["Si", 0.6678, 0.6275, 0.9367], ["Si", 0.6433, 0.7513, 0.848], ["O", 0.4152, 0.1685, 0.6621], ["Sn", 0.1164, 0.4912, 0.761], ["O", 0.8725, 0.6181, 0.8154], ["O", 0.9764, 0.2832, 0.8604], ["O", 0.1141, 0.2946, 0.9041], ["O", 0.3034, 0.0512, 0.8343], ["O", 0.1568, 0.6959, 0.9258]]}, "definitions": "The barrier for holes is the channel's valence edge less the insulator's, and that for electrons is the insulator's conduction edge less the channel's. By our own rule, the glass's valence edge passes over one filled level for every 20 anions, which in oxides usually puts it 0.2 to 0.7 eV under the highest, and with nitrogen can put it further. Its conduction edge passes over up to as many empty levels that are spread over fewer than ten atoms.", "notes_on_the_results": {"why_null": "Most of this design's stacks have no gap, so charge can cross their interfaces and pin the line-up. The mean barriers are left null, as are those of each stack with no gap."}, "run_times": ["r²SCAN and HSE06 on the channel's crystal (4 atoms): 11 s on 16 vCPUs (Intel Xeon).", "melt, quench and vibrations of the glass with PET-MAD, 6 runs (117 atoms): 1,488 to 1,783 s each on 4 vCPUs (Intel Xeon).", "r²SCAN relaxation of the glass in the DFT code, 6 runs (117 atoms): 205 to 580 s each on 16 vCPUs (AMD EPYC, Intel Xeon).", "levels of the glass in the DFT code, once with HSE06 and twice with dielectric-dependent PBE0, 6 runs (117 atoms): 222 to 464 s each on 16 vCPUs (AMD EPYC).", "melt and quench of the insulator on the channel with PET-MAD, 10 runs (297 atoms): 711 to 2,022 s each on 16 vCPUs (AMD EPYC, Intel Xeon).", "r²SCAN relaxation of the stack in the DFT code, 10 runs (387 atoms): 517 to 1,446 s each on 16 vCPUs (AMD EPYC, Intel Xeon)."]}